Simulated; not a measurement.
{"formula": "Sc4As2TeSe", "space_group": "P2/m", "property": "orbital make-up of the electronic states", "method": {"name": "r²SCAN, with Löwdin's projections of the states", "program": "our DFT code", "known_error": "In our tests on 61 crystals, our DFT code and VASP agreed within 0.05 eV on a centre and 1 point on a share nine times in ten, but another choice of orbitals often changes a share by 10 to 60% of itself, and typically moves a centre by 0.1 eV, or by 0.3 for an early metal's d and 0.7 for a metal's p."}, "notes": ["Our DFT code projects the states on free atoms' orbitals, made orthogonal by Löwdin's method, and our own script averages over energy, so counts and shares are approximate.", "A shell's centre is the mean energy of the middle 80% of its filled states, over all its element's atoms, and its marks are the means around their 10% and 90% points. Its count includes its share of the bonds, so a formally empty shell has one too.", "Energies are from the Fermi level, and states are counted down to −17 eV. A shell may have gaps between its marks, so its centre is a mean and needn't be a level. Weight in a distant band can pull a mark far out, and the centre too.", "Densities of states are of both spins, and are converged to about 5%, except beside narrow peaks and in dips. Those at the Fermi level are averaged over about 0.1 eV, so beside a steep edge they take in its tail.", "The rest of the states lies in shells that aren't named, such as most elements' outer s, or in no orbital, as between the atoms. Most metals' empty p shells aren't projected on, so their neighbours' counts and shares take in part of that weight.", "The d shell of Sc is wide enough to take in part of the neighbours' states, so its weight in the filled states and at the Fermi level can be too high.", "These states are calculated without spin–orbit coupling, which would split Se 4p and Te 5p."], "structure": {"cell": {"a": 6.807, "b": 3.925, "c": 6.899, "beta": 109.13}, "sites": [["Sc", "2m", 0.268, 0, 0.7793], ["Sc", "2n", 0.2502, 0.5, 0.2273], ["As", "1a", 0, 0, 0], ["As", "1e", 0.5, 0.5, 0], ["Te", "1f", 0, 0.5, 0.5], ["Se", "1g", 0.5, 0, 0.5]], "relaxed_in": "r²SCAN", "starting_structure": "a calculated one from the Alexandria database"}, "values": {"filled_shells": {"Sc 3d": {"electrons_per_atom": 1.9, "centre_eV": -3.07, "lower_mark_eV": null, "upper_mark_eV": -0.3}, "As 4s": {"electrons_per_atom": 1.6, "centre_eV": -11.61, "lower_mark_eV": -12.0, "upper_mark_eV": -10.8}, "As 4p": {"electrons_per_atom": 4.1, "centre_eV": -3.5, "lower_mark_eV": -5.3, "upper_mark_eV": -2.5}, "Te 5s": {"electrons_per_atom": 1.7, "centre_eV": -12.66, "lower_mark_eV": -13.0, "upper_mark_eV": -11.5}, "Te 5p": {"electrons_per_atom": 4.7, "centre_eV": -4.23, "lower_mark_eV": -5.8, "upper_mark_eV": -2.6}, "Se 4p": {"electrons_per_atom": 4.8, "centre_eV": -4.54, "lower_mark_eV": -5.8, "upper_mark_eV": -3.1}}, "states_at_the_fermi_level_per_eV_per_atom": 0.46, "mean_states_per_eV_per_atom_in_ranges_from_the_fermi_level": {"−1.5 to 0 eV": 0.17, "−0.3 to 0 eV": 0.41, "0 to 0.3 eV": 0.47, "0 to 1.5 eV": 0.94}, "shares_at_the_fermi_level_percent": {"Sc 3d": 87, "As 4p": 3, "Te 5p": 2, "Se 4p": 2, "the rest": 5}, "states_at_the_fermi_level_per_eV_per_atom_of_its_element": {"Sc 3d": 0.8, "As 4s": 0.004, "As 4p": 0.057, "Te 5s": 0.003, "Te 5p": 0.082, "Se 4p": 0.068}}, "ground_state": {"method": "r²SCAN", "program": "our DFT code", "energy_above_hull_meV_per_atom": 40, "magnetic_order": "none"}, "notes_on_the_results": {"notes": ["Part of Sc 3d lies far down, among the s bands, which pull its lower mark down to −7.9 eV, so that isn't given as a value.", "Within 1.5 eV of the Fermi level the density of states, per eV and atom and averaged over about 0.1 eV, is highest (2.14) at the upper end of that range. Within 1.5 eV of the Fermi level it is lowest (0.018) at −1.30 eV."]}, "run_times": {"this_property": ["Our DFT code, r²SCAN single point with density of states (8 atoms, 324 k-points, 1,700-point k-mesh for the density of states): 38 s on 16 vCPUs (AMD EPYC)."]}}